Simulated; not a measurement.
{"series": "Responses to fields and strains: ZrO2 with 2 X on cation sites, in a cell of 32 formula units, with the dopants filling adjacent cation planes in turn, normal to the polar phase's b axis, stress-free", "what_changes": "the element X", "about": "These values are gathered from the members' own records, and the series may have further members that aren't given here. A pair of members is compared in the methods that have both. The methods disagree on it if two put it in opposite orders, each by more than any stated margin, and it's otherwise too close to tell if one is within that margin. Signs are counted likewise. A percentage is null where the mean size is within the margin. Agreement between methods doesn't show that they're right.", "quantities": [{"quantity": "the polar phase's mean static permittivity", "methods_and_checks": ["DFT, for one domain at 0 K, from structures that the learned potential PET-MAD proposed. Each functional has its own relaxations. Against measurements, the static permittivity of stress-free cells in r²SCAN+rVV10 had errors of −31 to +145% (8 values) in HfO2 and its alloys and −11 to +27% (6 values) in ZrO2 and its alloys."], "members": [{"member": "Si", "r²SCAN+rVV10": 28.0, "r²SCAN": 29.7, "PBEsol": 28.9, "LDA": 27.7, "HSE06": 28.3}, {"member": "Ge", "note": "In r²SCAN the polar cell lies 26% of the way from the pure phase to the tetragonal phase, so its piezoelectric constants can be far from an undistorted one's. In r²SCAN the polar cell would deform if it were wholly free, so its permittivity is only that of a held cell. The polar phase's ions don't respond linearly to fields of ±1 MV/cm in r²SCAN+rVV10, so its linear values may hold only for much smaller ones.", "r²SCAN+rVV10": 28.4, "PBEsol": 28.2, "LDA": 26.9}, {"member": "Ce", "r²SCAN+rVV10": 26.4, "r²SCAN": 27.3, "PBEsol": 27.9, "LDA": 26.1, "HSE06": 26.2}]}, {"quantity": "the polar phase's e33, in C/m²", "methods_and_checks": ["DFT, for one domain at 0 K, from structures that the learned potential PET-MAD proposed. Each functional has its own relaxations. Signs are for an axis along the polarisation, as counted from the fluorite structure. This quantity wasn't checked against measurements in HfO2 or ZrO2."], "members": [{"member": "Si", "r²SCAN+rVV10": -2.17, "r²SCAN": -1.97, "PBEsol": -2.09, "LDA": -2.51, "HSE06": -1.93}, {"member": "Ge", "note": "In r²SCAN the polar cell lies 26% of the way from the pure phase to the tetragonal phase, so its piezoelectric constants can be far from an undistorted one's. In r²SCAN the polar cell would deform if it were wholly free. The polar phase's ions don't respond linearly to fields of ±1 MV/cm in r²SCAN+rVV10, so its linear values may hold only for much smaller ones.", "r²SCAN+rVV10": -2.27, "PBEsol": -1.94, "LDA": -2.25}, {"member": "Ce", "r²SCAN+rVV10": -1.88, "r²SCAN": -1.65, "PBEsol": -1.76, "LDA": -2.03, "HSE06": -1.56}], "agreement": {"margin": 0.015, "all methods": {"on_each_member's_sign": {"agree": 3, "disagree": 0}, "on_each_pair's_order": {"agree": 2, "disagree": 1}}, "PBEsol against r²SCAN+rVV10": {"on_each_member's_sign": {"agree": 3, "disagree": 0}, "on_each_pair's_order": {"agree": 2, "disagree": 1}, "mean_difference": 0.177, "mean_absolute_difference_as_percent_of_the_mean_size": 8.4, "mean_absolute_difference_in_changes_between_members_as_percent_of_their_mean_size": 64.1}, "LDA against r²SCAN+rVV10": {"on_each_member's_sign": {"agree": 3, "disagree": 0}, "on_each_pair's_order": {"agree": 2, "disagree": 1}, "mean_difference": -0.157, "mean_absolute_difference_as_percent_of_the_mean_size": 8.1, "mean_absolute_difference_in_changes_between_members_as_percent_of_their_mean_size": 92.3}, "r²SCAN against r²SCAN+rVV10": {"on_each_member's_sign": {"agree": 2, "disagree": 0}, "on_each_pair's_order": {"agree": 1, "disagree": 0}, "mean_difference": 0.215, "mean_absolute_difference_as_percent_of_the_mean_size": 10.6, "mean_absolute_difference_in_changes_between_members_as_percent_of_their_mean_size": 10.3}, "HSE06 against r²SCAN+rVV10": {"on_each_member's_sign": {"agree": 2, "disagree": 0}, "on_each_pair's_order": {"agree": 1, "disagree": 0}, "mean_difference": 0.28, "mean_absolute_difference_as_percent_of_the_mean_size": 13.8, "mean_absolute_difference_in_changes_between_members_as_percent_of_their_mean_size": 27.6}}}, {"quantity": "the polar phase's d33 with its plane clamped, in pm/V", "methods_and_checks": ["DFT, for one domain at 0 K, from structures that the learned potential PET-MAD proposed. Each functional has its own relaxations. Signs are for an axis along the polarisation, as counted from the fluorite structure. This quantity wasn't checked against measurements in HfO2 or ZrO2."], "members": [{"member": "Si", "r²SCAN+rVV10": -6.2, "r²SCAN": -5.81, "PBEsol": -6.14, "LDA": -7.07, "HSE06": -5.77}, {"member": "Ge", "note": "In r²SCAN the polar cell lies 26% of the way from the pure phase to the tetragonal phase, so its piezoelectric constants can be far from an undistorted one's. In r²SCAN the polar cell would deform if it were wholly free. The polar phase's ions don't respond linearly to fields of ±1 MV/cm in r²SCAN+rVV10, so its linear values may hold only for much smaller ones.", "r²SCAN+rVV10": -6.5, "PBEsol": -5.49, "LDA": -6.16}, {"member": "Ce", "r²SCAN+rVV10": -5.21, "r²SCAN": -4.51, "PBEsol": -5.0, "LDA": -5.67, "HSE06": -4.02}], "agreement": {"margin": 0.05, "all methods": {"on_each_member's_sign": {"agree": 3, "disagree": 0}, "on_each_pair's_order": {"agree": 2, "disagree": 1}}, "PBEsol against r²SCAN+rVV10": {"on_each_member's_sign": {"agree": 3, "disagree": 0}, "on_each_pair's_order": {"agree": 2, "disagree": 1}, "mean_difference": 0.427, "mean_absolute_difference_as_percent_of_the_mean_size": 7.1, "mean_absolute_difference_in_changes_between_members_as_percent_of_their_mean_size": 73.6}, "LDA against r²SCAN+rVV10": {"on_each_member's_sign": {"agree": 3, "disagree": 0}, "on_each_pair's_order": {"agree": 2, "disagree": 1}, "mean_difference": -0.33, "mean_absolute_difference_as_percent_of_the_mean_size": 9.3, "mean_absolute_difference_in_changes_between_members_as_percent_of_their_mean_size": 93.8}, "r²SCAN against r²SCAN+rVV10": {"on_each_member's_sign": {"agree": 2, "disagree": 0}, "on_each_pair's_order": {"agree": 1, "disagree": 0}, "mean_difference": 0.545, "mean_absolute_difference_as_percent_of_the_mean_size": 9.6, "mean_absolute_difference_in_changes_between_members_as_percent_of_their_mean_size": 31.3}, "HSE06 against r²SCAN+rVV10": {"on_each_member's_sign": {"agree": 2, "disagree": 0}, "on_each_pair's_order": {"agree": 1, "disagree": 0}, "mean_difference": 0.81, "mean_absolute_difference_as_percent_of_the_mean_size": 14.2, "mean_absolute_difference_in_changes_between_members_as_percent_of_their_mean_size": 76.8}}}, {"quantity": "the tetragonal phase's mean static permittivity", "methods_and_checks": ["DFT, for one domain at 0 K, from structures that the learned potential PET-MAD proposed. Each functional has its own relaxations. Against measurements, the static permittivity of stress-free cells in r²SCAN+rVV10 had errors of −31 to +145% (8 values) in HfO2 and its alloys and −11 to +27% (6 values) in ZrO2 and its alloys."], "members": [{"member": "Si", "r²SCAN+rVV10": 35.5, "r²SCAN": 40.1, "PBEsol": 37.0, "LDA": 31.6, "HSE06": 38.0}, {"member": "Ge", "r²SCAN+rVV10": 35.7, "r²SCAN": 40.1, "PBEsol": 37.1, "LDA": 30.7, "HSE06": 38.0}, {"member": "Ce", "r²SCAN+rVV10": 47.7, "r²SCAN": 56.4, "PBEsol": 50.0, "LDA": 39.1, "HSE06": 52.4}], "agreement": {"margin": 0.4, "all methods": {"on_each_member's_sign": {"agree": 3, "disagree": 0}, "on_each_pair's_order": {"agree": 2, "disagree": 0, "too_close_to_tell": 1}}, "r²SCAN against r²SCAN+rVV10": {"on_each_member's_sign": {"agree": 3, "disagree": 0}, "on_each_pair's_order": {"agree": 2, "disagree": 0, "too_close_to_tell": 1}, "mean_difference": 5.9, "mean_absolute_difference_as_percent_of_the_mean_size": 14.9, "mean_absolute_difference_in_changes_between_members_as_percent_of_their_mean_size": 35.2}, "PBEsol against r²SCAN+rVV10": {"on_each_member's_sign": {"agree": 3, "disagree": 0}, "on_each_pair's_order": {"agree": 2, "disagree": 0, "too_close_to_tell": 1}, "mean_difference": 1.73, "mean_absolute_difference_as_percent_of_the_mean_size": 4.4, "mean_absolute_difference_in_changes_between_members_as_percent_of_their_mean_size": 7.4}, "LDA against r²SCAN+rVV10": {"on_each_member's_sign": {"agree": 3, "disagree": 0}, "on_each_pair's_order": {"agree": 2, "disagree": 0, "too_close_to_tell": 1}, "mean_difference": -5.83, "mean_absolute_difference_as_percent_of_the_mean_size": 14.7, "mean_absolute_difference_in_changes_between_members_as_percent_of_their_mean_size": 38.5}, "HSE06 against r²SCAN+rVV10": {"on_each_member's_sign": {"agree": 3, "disagree": 0}, "on_each_pair's_order": {"agree": 2, "disagree": 0, "too_close_to_tell": 1}, "mean_difference": 3.17, "mean_absolute_difference_as_percent_of_the_mean_size": 8.0, "mean_absolute_difference_in_changes_between_members_as_percent_of_their_mean_size": 19.7}}}, {"quantity": "the monoclinic phase's mean static permittivity", "methods_and_checks": ["DFT, for one domain at 0 K, from structures that the learned potential PET-MAD proposed. Each functional has its own relaxations. Against measurements, the static permittivity of stress-free cells in r²SCAN+rVV10 had errors of −31 to +145% (8 values) in HfO2 and its alloys and −11 to +27% (6 values) in ZrO2 and its alloys."], "members": [{"member": "Si", "note": "In r²SCAN+rVV10 and r²SCAN the monoclinic cell lies 25 to 26% of the way from the pure phase to the tetragonal phase, so its permittivity can be far from an undistorted one's.", "r²SCAN+rVV10": 19.0, "r²SCAN": 19.3, "PBEsol": 19.6, "LDA": 18.6, "HSE06": 18.6}, {"member": "Ge", "r²SCAN+rVV10": 19.3, "r²SCAN": 19.5, "PBEsol": 20.2, "LDA": 19.5, "HSE06": 18.8}, {"member": "Ce", "r²SCAN+rVV10": 20.7, "r²SCAN": 21.0, "PBEsol": 21.5, "LDA": 20.3, "HSE06": 20.1}], "agreement": {"margin": 0.2, "all methods": {"on_each_member's_sign": {"agree": 3, "disagree": 0}, "on_each_pair's_order": {"agree": 2, "disagree": 0, "too_close_to_tell": 1}}, "r²SCAN against r²SCAN+rVV10": {"on_each_member's_sign": {"agree": 3, "disagree": 0}, "on_each_pair's_order": {"agree": 2, "disagree": 0, "too_close_to_tell": 1}, "mean_difference": 0.267, "mean_absolute_difference_as_percent_of_the_mean_size": 1.4, "mean_absolute_difference_in_changes_between_members_as_percent_of_their_mean_size": 5.9}, "PBEsol against r²SCAN+rVV10": {"on_each_member's_sign": {"agree": 3, "disagree": 0}, "on_each_pair's_order": {"agree": 3, "disagree": 0}, "mean_difference": 0.767, "mean_absolute_difference_as_percent_of_the_mean_size": 3.9, "mean_absolute_difference_in_changes_between_members_as_percent_of_their_mean_size": 17.6}, "LDA against r²SCAN+rVV10": {"on_each_member's_sign": {"agree": 3, "disagree": 0}, "on_each_pair's_order": {"agree": 3, "disagree": 0}, "mean_difference": -0.2, "mean_absolute_difference_as_percent_of_the_mean_size": 1.7, "mean_absolute_difference_in_changes_between_members_as_percent_of_their_mean_size": 35.3}, "HSE06 against r²SCAN+rVV10": {"on_each_member's_sign": {"agree": 3, "disagree": 0}, "on_each_pair's_order": {"agree": 2, "disagree": 0, "too_close_to_tell": 1}, "mean_difference": -0.5, "mean_absolute_difference_as_percent_of_the_mean_size": 2.5, "mean_absolute_difference_in_changes_between_members_as_percent_of_their_mean_size": 11.8}}}]}